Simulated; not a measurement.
{"formula": "SrCr2F6", "space_group": "C2/m", "property": "magnetic ground state among collinear orders", "method": {"name": "r²SCAN+U (U = 1 eV on Cr)", "program": "dft", "known_error": "On oxides and halides with a U in our tests, it told rightly whether a magnet has a net moment or is an antiferromagnet in 158 of 184, missed measured ordered moments by 0.3 μB on average, and gave an order to 10 of 11 that really have none. Its competing phases and elements may have used any of our builds. Put on one zero, their energies agreed within 0.13 meV per atom in nine of ten, but about one magnetic run in fifty ended in another state."}, "notes": ["The moments are spins alone, and a site's is that within a sphere whose radius is about 0.4 of its atom's shortest bond.", "A label such as F2 counts that element's sites, in the structure's order.", "In our tests on five chlorides and bromides, the gap in r²SCAN with a U was up to 1.5 eV too narrow. We have tested no fluoride, whose gap may be several eV too narrow."], "caution": "Some of these results are doubtful; see the notes after them.", "values": {"magnetic_order": "antiferromagnetic", "kind_of_order_is_decided_in_this_method": true, "net_moment_μB_per_formula_unit": 0.0, "site_moments_μB": {"Cr": [3.09, -3.09], "F2": [0.03, -0.03]}, "list_of_orders": [{"order": "the ground state's order (spins opposed in all of the Cr–Cr pairs at 3.07 Å, none at 3.32 Å and none at 5.13 Å)", "energy_meV_per_magnetic_atom": -4.5}, {"order": "spins opposed in all of the Cr–Cr pairs at 3.07 Å, none at 3.32 Å and all at 5.13 Å", "energy_meV_per_magnetic_atom": -4.4}, {"order": "spins opposed in all of the Cr–Cr pairs at 3.07 Å, half at 3.32 Å and none at 5.13 Å", "energy_meV_per_magnetic_atom": -2.4}, {"order": "spins opposed in all of the Cr–Cr pairs at 3.07 Å, half at 3.32 Å and all at 5.13 Å", "energy_meV_per_magnetic_atom": -2.4}, {"order": "parallel spins", "energy_meV_per_magnetic_atom": 0}]}, "structure": {"cell": {"a": 5.936, "b": 9.096, "c": 5.14, "beta": 94.42}, "sites": [["Sr", "2a", 0, 0, 0], ["Cr", "4h", 0, 0.3325, 0.5], ["F", "4i", 0.3561, 0, 0.2876], ["F", "8j", 0.1556, 0.1824, 0.7218]], "relaxed_in": "r²SCAN+U (U = 1 eV on Cr)", "starting_structure": "a calculated one from the Alexandria database"}, "ground_state": {"method": "r²SCAN+U", "program": "dft", "energy_above_hull_meV_per_atom": 71}, "notes_on_the_results": {"notes": ["By their coarse meshes of k-points, the list's energies can be several meV off.", "The lowest calculated mixture of competing phases rests on the fitted energy of Cr, with which that metal's compounds are usually off by 0.1 eV for each of its atoms, and seldom by over 0.3. Alloys and other metal-rich compounds of Cr are left out in r²SCAN+U, and one of them might lower the mixture.", "Spins are opposed in all of the Cr–Cr pairs at 3.05 Å and in none at 3.33 Å. The spins form (010) layers 1.5 to 3.0 Å apart, two up and two down.", "This is the lowest state found from 12 collinear starts. The list's distances and energies, per Cr, are from rougher runs with fewer k-points, on the structure relaxed from parallel spins. With the two compared states relaxed and with the full k-points, this state lies 5.2 meV per Cr below parallel spins. The list leaves out further states, from −0.5 up.", "The electrons with a U may settle in several states, and this is the lowest that a search found in this cell."]}}